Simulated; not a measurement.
{"formula": "CaSn2N2", "space_group": "R-3m", "property": "large polarons", "method": {"name": "r²SCAN+rVV10, by Fröhlich's model and Feynman's solution of it, from the band masses, the Born charges and the vibrations at Γ, with the response to a field in r²SCAN", "program": "dft", "known_error": "In our tests on six simple semiconductors and halides, the electrons' coupling lay within 20% of the value that follows from measurements in five (listed by Devreese, arXiv:cond-mat/0004497) and was half of it in CuCl (whose measured phonon we took from memory), and holes, edges of d or f bands and compounds of Pb, Bi or Po weren't tested."}, "notes": ["Spin–orbit coupling is left out. Where an edge is made of the levels of Sn, other than s levels, it can change that carrier's mass severalfold, and the other values change with the mass.", "Masses are in electron masses, at the polar phonons' energy from each band edge, and α is the Fröhlich coupling. The model leaves out short-range forces, which can trap a carrier whatever its α.", "Here k is in the reciprocal vectors of the cell that is given.", "The remaining notes are on the crystal's structure and ground state.", "The gap in r²SCAN+rVV10 is typically 20 to 30% too narrow, by our tests."], "caution": "Some of these results are doubtful; see the notes after them.", "structure": {"cell": {"a": 3.344, "c": 28.279}, "sites": [["Ca", "3a", 0, 0, 0], ["Sn", "6c", 0, 0, 0.2356], ["N", "6c", 0, 0, 0.3873]], "relaxed_in": "r²SCAN+rVV10", "starting_structure": "a calculated one from the Alexandria database"}, "values": {"electron_frohlich_coupling": 0.912, "electron_polaron_binding_meV": 56, "electron_polaron_mass_m_e": 1.2, "hole_frohlich_coupling": 0.762, "hole_polaron_binding_meV": 46, "hole_polaron_mass_m_e": 0.69, "mean_longitudinal_polar_phonon_meV": 60}, "ground_state": {"method": "r²SCAN+rVV10", "program": "dft", "energy_above_hull_meV_per_atom": 98, "magnetic_order": "none"}, "notes_on_the_results": {"notes": ["ε∞ is 8.52 and ε₀ is 16.5, and 1/ε∞ − 1/ε₀, as a mean over directions, is 0.0561. The longitudinal polar modes that screen most lie between 52 and 69 meV.", "Electrons, at the zone-boundary point k = (0.5, 0, 0.5): the conductivity mass is 0.96, and α uses ⟨√m⟩² = 1.2. Summed over the polar modes, α is 0.91, and with a mean phonon of 61 meV the length √(ħ/2mω) is 7.3 Å. The polaron is bound by 56.4 meV, and its mass is 1.2. With the band's anisotropy, the coupling adds to the polaron's mass, to first order, as α = 1.09 would in a round band. By direction and band, the masses run from about 0.63 to 7.5 or more, so one mass stands for them only roughly.", "Holes, at Γ: the conductivity mass is 0.56, and α uses ⟨√m⟩² = 0.82. Summed over the polar modes, α is 0.76, and with a mean phonon of 60 meV the length √(ħ/2mω) is 8.8 Å. The polaron is bound by 46.0 meV, and its mass is 0.69. With the band's anisotropy, the coupling adds to the polaron's mass, to first order, as α = 1.18 would in a round band. By direction and band, the masses run from about 0.18 to 2.4 or more, so one mass stands for them only roughly. Another valley at a point near k = (0.38, 0, 1.41), 0.14 eV further from the gap, is left out.", "Each band within 0.12 eV of an edge is calculated out to 0.4 Å⁻¹ from it, and interpolated smoothly between the calculated directions. The conductivity mass is from the carriers' mean squared speed in those bands, by Boltzmann's weights. Their kT is set to two fifths of the phonons' energy, so that a parabolic band's current would be carried at that energy.", "For the coupling and the range of masses, a band is taken as a parabola in each direction, which understates α and the polaron's mass where it flattens further out. Where it doesn't reach the phonons' energy, the parabola is fitted where it comes nearest to that, and is rough. In the coupling, a split-off band counts by its Boltzmann factor at 300 K, or is left out if it's over 0.04 eV away and flat in some direction. A polaron's mass is the conductivity mass times the factor that Feynman's whole solution gives for the ellipsoid that best fits its band.", "With so narrow a calculated gap, ε∞ and a light band's mass can be far off, and the polarons' values with them."]}, "run_times": {"this_property": ["r²SCAN+rVV10 finite-difference Γ-point phonons with their ground state (5 atoms, 169 k-points): 9 s on 16 vCPUs (AMD EPYC).", "r²SCAN DFPT permittivity and Born charges with their ground state (5 atoms, 169 k-points, further k-points of its own for the field's response): 40 s on 4 vCPUs (AMD EPYC).", "r²SCAN+rVV10 single point with band energies, 5 runs (5 atoms, 98 k-points): from 8 s (bands at 24 k-points) to 11 s (bands at 98 k-points) on 4 vCPUs (Intel Xeon), summing to 46 s.", "Together these used 8.1 vCPU-minutes."]}}